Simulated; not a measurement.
{"property": "adsorption energy", "adsorbate": "SiHCl3", "adsorbate_name": "trichlorosilane", "adsorbate_formula": "HCl3Si", "surface": "bare rutile SnO₂(110)", "series": ["Adsorption of the chlorosilanes on bare rutile SnO₂(110), changing the number of Cl", "Adsorption of SiHCl3 on bare oxides, changing the oxide", "Adsorption of SiHCl3 on rutile SnO₂(110), changing how the surface is ended"], "definition": "The energy of the slab with one adsorbate, less those of the relaxed clean slab and the free adsorbate, so that a negative one means binding. It has no zero-point, thermal or spin–orbit term.", "method": "Plane-wave PAW DFT, with a dipole correction and Gaussian smearing of 0.01 eV, extrapolated to none. r²SCAN+rVV10 relaxed the slabs at a cutoff of 570 eV with the Γ point. rev-vdW-DF2, RPBE-D3, HSE06-D3 and ωB97M-V are self-consistent single points on those structures, at 510 eV (570 for ωB97M-V). D3 is the dftd3 library's, with zero damping for RPBE and Becke–Johnson damping for HSE06. The free adsorbate is in a box, at Γ. The DFT code's cutoffs are the middle of a smooth edge, and its single points have its search for lower electronic states. The slab's runs have no spin, and that with the adsorbate was tested for a magnetic state.", "slab": "The slab was cut from the bulk crystal, with 4 trilayers, of which the lowest 2 are held. Its back is bare and relaxed. Its cell has 96 O and 48 Sn, and one adsorbate on one side, which is 0.78 per nm².", "search": "The learned potential PET-MAD with D3 and another learned potential proposed poses from 208 starts and 48 further moves. DFT took a few steps in 11 trials, and went on to relax 4. The search was for the whole molecule, and didn't look for its reactions, whose products may lie much lower. Starts were put in contact, so a barrier may lie between the gas and a structure here.", "known_errors": "Against 25 measured energies of small molecules on bare MgO, TiO₂ and ZnO, r²SCAN+rVV10 passed our check. It missed them by 0.12 eV on average (20% of their mean), always binding too strongly, and changes between like cases by 0.08 eV (23%). The other methods' errors in the energies were 9% in rev-vdW-DF2, 17% in RPBE-D3, 24% in HSE06-D3 and 19% in ωB97M-V. None of those adsorbates had Cl or Si, so this case counts as unchecked. In 76 adsorptions of molecules on silicon and, less often, its oxide and nitride, mostly weak ones, the mean differences from our values corrected to CCSD(T) were 8% (0.05 eV) for r²SCAN+rVV10, 10% for rev-vdW-DF2, 12% for ωB97M-V, 15% for RPBE-D3 and 17% for HSE06-D3. In 70 random cases, two searches that were at least as thorough as this one differed by over 0.05 eV in five (by up to 1.2 eV, or about 50%), and in a sixth only one of them found a minimum with the molecule whole. So a lower structure is missed in a few per cent or more. In 25 cases, 1.3 to 2 times the area moved the energy by 0.02 eV on average (1%), and 0.19 at most. In 27 cases on nine crystalline faces, a slab half as thick again moved it by 0.01 eV on average (1%) and 0.08 at most, but on rutile TiO₂(110) the thickness moved it by up to 0.3 eV (12%).", "notes": ["Binding on this face changes with the number of layers. On the bare slab, split water is bound about 0.1 eV (6%) more weakly than with five or six."], "doubts": ["Some of these results are doubtful; see the notes after them."], "adsorption_energy_eV": {"r²SCAN+rVV10": -1.11, "rev-vdW-DF2": -0.87, "RPBE-D3": -0.71, "HSE06-D3": -1.2, "ωB97M-V": -1.21}, "agreement": "The 5 functionals agree on the sign. They span 0.50 eV, or 45% of r²SCAN+rVV10's value.", "lower_product_from_another_start": {"about": "So in r²SCAN+rVV10 the whole adsorbate is at best metastable. The barrier to this wasn't calculated and may be high, and other products may lie lower.", "mesh": "This state may have a partly filled band, so it and the clean slab also had single points with a Γ-centred 3×3 mesh. Those raise its energy in r²SCAN+rVV10 by 0.90 eV (21% of the first value), and give the values here. A rise from filling a band belongs to this coverage, and would be smaller for a more dilute adsorbate.", "binding": "It is split into Cl3Si (bonded to the surface's O) and H (bonded to the surface's O). Within the adsorbate 1 Si–H bond opened.", "energy_from_the_same_zero_eV": {"r²SCAN+rVV10": -3.36, "rev-vdW-DF2": -3.59, "RPBE-D3": -3.17, "HSE06-D3": null, "ωB97M-V": null}, "why_null": {"HSE06-D3": "It was run only on the first mesh, which is too coarse for this state.", "ωB97M-V": "This state may have a partly filled band, which a hybrid with full exchange at long range doesn't suit."}, "the_same_on_the_first_mesh_which_is_too_coarse_eV": {"r²SCAN+rVV10": -4.26, "rev-vdW-DF2": -4.48, "RPBE-D3": -4.07, "HSE06-D3": -4.26, "ωB97M-V": null}}, "log10_of_the_desorption_rate_per_s": {"about": "Only an estimate, which takes the binding energy for the barrier. Its prefactor of 1e16 per second is assumed, and could be off by two or three powers of ten. Each 0.1 eV of error in the energy is about another, and r²SCAN+rVV10 mostly binds too strongly, so the true rate is probably higher, and may lie outside the range. A reaction may come first.", "150 °C": {"r²SCAN+rVV10": 3, "range_over_the_functionals": [2, 8]}, "300 °C": {"r²SCAN+rVV10": 6, "range_over_the_functionals": [5, 10]}}, "in_r²SCAN+rVV10": {"geometry": {"about": "A bond here is a distance within 0.4 Å of the sum of two covalent radii, or 0.3 Å with H, and a partial one within about 0.7 Å.", "binding": "Its Cl is near enough to the surface's Sn for a long or partial bond.", "bonds_to_the_surface": {"adsorbate Cl (which had bonds to 1 Si) to surface Sn (which had bonds to 5 O)": {"ang": [2.84], "bond_index_ICOBI": [0.22]}}, "height_of_its_lowest_Cl_over_the_outermost_O_ang": 1.32, "its_most_changed_bonds_free_and_adsorbed_ang": {"Si–Cl": [[2.03, 2.073], [2.03, 2.073], [2.03, 2.015]], "Si–H": [[1.466, 1.457]]}, "largest_move_in_the_slab_but_for_H_ang": {"O": 0.09}, "shortest_distance_to_its_periodic_images_ang": 9.03}, "parts_of_the_energy_eV": {"straining_the_slab": 0.07, "straining_the_adsorbate": 0.07, "joining_the_two_in_those_shapes": -1.25}, "rVV10's_term_within_the_whole_eV": -0.42, "bader_charges_e": {"net_on_the_adsorbate's_atoms": 0.12, "at_its_closest_bonds_before_and_after": {"adsorbate Cl (which had bonds to 1 Si)": [-0.77, -0.73], "surface Sn (which had bonds to 5 O)": [2.53, 2.54]}}, "dipole_of_the_free_adsorbate_debye": 0.76, "shift_of_the_vacuum_level_on_adsorption_eV": -0.74, "vibrations": {"about": "Harmonic and unscaled. The slab is fixed. Modes against the surface are rough, and those under 100 cm⁻¹ aren't listed.", "free_per_cm": [2303, 805, 803, 595, 593, 489, 250, 173, 173], "adsorbed_per_cm": [2362, 793, 680, 597, 523, 466, 245, 198, 195], "change_of_zero_point_energy_on_adsorption_eV": 0.02}, "other_relaxed_structures_on_the_first_mesh": [{"binding": "Its Cl is near enough to the surface's Sn for a long or partial bond.", "closest_bonds": ["adsorbate Cl (which had bonds to 1 Si) to surface Sn (which had bonds to 5 O), 2.89 Å"], "energy_from_the_same_zero_eV": -0.95}, {"binding": "1 of its Cl is bonded to 1 Sn of the surface.", "closest_bonds": ["adsorbate Cl (which had bonds to 1 Si) to surface Sn (which had bonds to 5 O), 2.75 Å"], "energy_from_the_same_zero_eV": -0.84}], "structure": {"about": "In Å, from the slab's nearest atom, with z along the outward normal.", "cell_ang": [[11.709, 0.0, 0.0], [4.018, 10.997, 0.0], [0.0, 0.0, 34.0]], "adsorbate": ["Si 0.09 -2.89 2.02", "H -0.71 -1.75 1.59", "Cl 0.22 -3.07 4.03", "Cl 2.04 -2.79 1.32", "Cl -0.69 -4.68 1.32"], "nearest_atoms_of_the_slab": ["O 0.00 0.00 0.00", "O -2.60 -1.82 0.00", "Sn 1.92 -2.72 -1.52", "Sn -0.70 -4.56 -1.52", "Sn -1.32 -0.89 -1.20", "O -0.11 -2.62 -1.27", "O 3.96 -2.82 -1.29", "O -1.31 -6.51 -1.29", "O -2.74 -4.46 -1.31", "O 2.53 -0.77 -1.31", "O 1.33 -4.67 -1.37", "O 3.83 -5.45 0.00", "O 1.21 -7.29 0.00"]}}, "orbital_levels_from_the_vacuum_eV": {"about": "A thin slab's edges differ from a thick crystal's, and may be those of either face. An empty level within 1.2 eV of the vacuum is left out.", "r²SCAN+rVV10": {"clean_slab_over_the_whole_zone": {"highest_filled": -7.83, "lowest_empty": -6.4}, "free_adsorbate": {"highest_filled": -8.33}, "with_the_adsorbate_on_the_mesh": {"highest_filled": -7.12, "lowest_empty": -5.63, "shares_of_those_on_the_adsorbate": [0.0, 0.01]}}, "HSE06": {"clean_slab_over_the_whole_zone": {"highest_filled": -8.64, "lowest_empty": -6.22}, "free_adsorbate": {"highest_filled": -9.01}, "with_the_adsorbate_on_the_mesh": {"highest_filled": -7.95, "lowest_empty": -5.47, "shares_of_those_on_the_adsorbate": [0.0, 0.01]}}}, "notes_on_the_results": {"doubts": ["In the product from another start the highest filled level lies on the slab, and in HSE06 is 1.9 eV above that of the clean one, when both are counted from the vacuum on the slab's far side. That is close to the clean one's gap on the relaxations' mesh (2.4 eV), given that a transfer of charge also shifts the bands. So electrons have probably gone into the slab's conduction band. That energy may then depend more than usual on the coverage and the functional, and a self-trapped state, which could be lower, wasn't searched for."]}, "runs_below": "They are those on the slab with its adsorbate, and any that ran out of memory. The references' had like inputs, and are left out with their warnings. The first steps were stopped after six on purpose, which the DFT code can call a failure.", "run_times": ["relaxations with a learned potential, and not DFT (149 atoms): 22 s on one shared H100.", "search for poses with the learned potential PET-MAD-S 1.6.0 and D3 (149 atoms): 1,480 s on 16 vCPUs (AMD EPYC).", "r²SCAN+rVV10 first steps from several poses in the DFT code, 4 runs (149 atoms): 102 to 1,018 s each on 8 vCPUs (AMD EPYC, Intel Xeon).", "r²SCAN+rVV10 relaxation, 2 runs (149 atoms): 97 to 164 s each on 8 vCPUs (AMD EPYC).", "r²SCAN+rVV10 forces at displaced structures, for vibrations, in the DFT code (149 atoms): 1,259 s on 8 vCPUs (AMD EPYC).", "run in the DFT code that needed more memory, 6 runs: 134 to 1,089 s each on 8 vCPUs (AMD EPYC, Intel Xeon).", "r²SCAN+rVV10 single point, 5 runs (149 atoms): 149 to 334 s each on 16 vCPUs (AMD EPYC, Intel Xeon).", "rev-vdW-DF2 and RPBE single points, 2 runs (149 atoms): 61 to 156 s each on 8 vCPUs (AMD EPYC, Intel Xeon).", "HSE06 single point, 2 runs (149 atoms): 703 to 759 s each on 8 vCPUs (AMD EPYC).", "ωB97M-V single point, 2 runs (149 atoms): 1,180 to 1,981 s each on 16 vCPUs (AMD EPYC, Intel Xeon).", "rev-vdW-DF2 single point (149 atoms): 152 s on 16 vCPUs (Intel Xeon).", "RPBE single point (149 atoms): 178 s on 16 vCPUs (AMD EPYC)."]}